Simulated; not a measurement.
{"formula": "SrVO2(SeO3)F", "space_group": "Pbca", "property": "point defect", "of": {"defect": "Ni on V's site"}, "method": {"name": "r²SCAN supercell at one k-point, searched from several starting structures in PBEsol, relaxed in VASP, given its energies by single points in our DFT code, corrected for its size, and set against HSE06's band edges", "program": "VASP 6.6.1 for the supercells' structures, with our DFT code for their energies, our DFT code for the band edges and the permittivity, and pydefect 0.10.1 for the correction", "known_error": "Twenty-nine levels of Ti to Cu, nearly all in tetrahedral semiconductors, were 0.2 eV from measured ones on average, but both in gaps of over 3.5 eV were 0.8 too high; formation energies were 0.5 eV off for Schottky and Frenkel pairs, nearly all in halides, and a like calculation of neutral oxygen vacancies was 0.8 eV off. All those tests but the oxygen vacancies' had VASP's energies for the supercells, and not our DFT code's. The cells weren't relaxed again in our DFT code, which would usually change the energies only slightly. A capture's relaxation and emission peak are more sensitive to that."}, "notes": ["Charges from +3 to −3 were calculated, in a supercell of 144 atoms whose images lie 12.7 Å apart. There, at one mean-value k-point, away from Γ, VASP relaxed 38 defect structures with PBEsol, and then, with r²SCAN, the best at each charge that the defect held. A relaxation stops, often at its first step in the second functional, once it is predicted to gain under 4 meV more in the first or 8 meV in the second, and that gain is counted. One that runs out of steps may have up to 50 meV left. The size correction (after Kumagai and Oba) uses a static permittivity of 7.0 to 12.9 by axis.", "F₂ and O₂ are taken as no richer than at 1000 K and 1 bar, and all else is at 0 K.", "The remaining notes are on the crystal's structure and ground state.", "In our tests on thirteen oxides of pentavalent V, the gap in r²SCAN was from 13% narrower than the measured one to 30% wider, and more often wider."], "values": {"host_band_gap_eV": 4.49, "stable_charges": [3, 1, 0, -1, -2, -3], "further_charges_may_be_stable": true, "transition_levels": [{"charges": "+3/+1", "above_valence_band_eV": 0.37, "below_conduction_band_eV": 4.12}, {"charges": "+1/0", "above_valence_band_eV": 1.7, "below_conduction_band_eV": 2.79}, {"charges": "0/-1", "above_valence_band_eV": 2.98, "below_conduction_band_eV": 1.51}, {"charges": "-1/-2", "above_valence_band_eV": 3.25, "below_conduction_band_eV": 1.24}, {"charges": "-2/-3", "above_valence_band_eV": 4.08, "below_conduction_band_eV": 0.41}], "formation_energy_with_fermi_level_at_valence_band_top_eV": {"+3": 0.78, "+2": 1.2, "+1": 1.51, "0": 3.21, "-1": 6.19, "-2": 9.44, "-3": 13.52}, "formation_energy_with_fermi_level_in_mid_gap_eV": 3.21, "growth_for_these_energies": {"favours_the_defect": "most", "chemical_potentials_from_elements_at_0_K_eV": {"Ni": -1.53, "V": -6.11}, "in_equilibrium_with": ["O₂ gas at 1000 K and 1 bar", "solid SrF₂ from the Materials Project", "solid Ni₃V₂O₈ from the Materials Project", "solid Sr₂Ni(SeO₃)₃ from the Materials Project", "solid NiSeO₃ from the Materials Project"]}, "unpaired_electrons": {"+3": 0, "+1": 2, "0": null, "-1": 2, "-2": null, "-3": 2}, "capture_of_a_carrier": {"charge_before": 1, "captures": "electron", "zero_phonon_line_eV": 2.79, "relaxation_energy_eV": 1.03, "mean_phonon_energy_meV": 55, "huang_rhys_factor": 18.7, "classical_barrier_to_nonradiative_capture_eV": 0.76, "emission_peak_if_radiative_eV": 1.76, "emission_width_at_300_K_eV": 0.63}}, "structure": {"cell": {"a": 8.033, "b": 12.888, "c": 9.806}, "sites": [["Sr", "8c", 0.136, 0.1792, 0.2341], ["V", "8c", 0.0862, 0.5962, 0.9511], ["Se", "8c", 0.1707, 0.5915, 0.5542], ["O", "8c", 0.0484, 0.0158, 0.373], ["O", "8c", 0.1284, 0.6122, 0.391], ["O", "8c", 0.1363, 0.1545, 0.5692], ["O", "8c", 0.1859, 0.6684, 0.8428], ["O", "8c", 0.2288, 0.0387, 0.0575], ["F", "8c", 0.0982, 0.7011, 0.1061]], "relaxed_in": "r²SCAN", "starting_structure": "a measured one from the Crystallography Open Database"}, "ground_state": {"method": "r²SCAN", "program": "our DFT code", "energy_above_hull_meV_per_atom": 0, "magnetic_order": "none"}, "notes_on_the_results": {"notes": ["Aligned by the mean electrostatic potential, HSE06's valence-band top lies 0.66 eV below r²SCAN's, and its conduction-band bottom 0.56 eV above r²SCAN's, whose gap is 3.27 eV with the supercell's settings. Unless it is said below, a deep level stays put while those edges move, so its depth changes by that edge's shift.", "The formation energies and levels are from single points in our DFT code with r²SCAN, at the same k-point, on the structures that VASP relaxed: the perfect cell's and the defect's at charges of +3, +2, +1, 0, −1, −2 and −3. The elements' energies are our DFT code's too, as the chemical potentials are. The structures, the spins, the orbitals that decide which states count and the relaxation that follows a capture are VASP's. So are r²SCAN's own gap and band edges above, and the energy by which the perfect crystal traps a carrier, which therefore compares only roughly with the energies here.", "The level (+3/+1) takes more than one electron at once, but there the charge +2 lies 0.05 eV higher, so near that a negative U isn't shown.", "At a charge of −3, with two unpaired electrons and 80% of the atoms' spin on one Ni, it has 4 O at 1.86 to 2.06 Å, where V had 4 O at 1.62 to 1.96 Å. At a charge of −2, with three unpaired electrons and 63% of the atoms' spin on one Ni, it has 4 O at 1.78 to 2.03 Å and 1 F at 2.16 Å, where V had 4 O at 1.62 to 1.96 Å and 1 F at 2.04 Å. At a charge of −1, with two unpaired electrons and 84% of the atoms' spin on one Ni and one O, it has 5 O at 1.75 to 2.04 Å and 1 F at 1.98 Å, where V had 4 O at 1.62 to 1.96 Å and 1 F at 2.04 Å, and lies 0.3 Å off the site. At a charge of 0, with one unpaired electron and 74% of the atoms' spin on one Ni, it has 4 O at 1.78 to 2.00 Å and 1 F at 1.89 Å, where V had 4 O at 1.62 to 1.96 Å and 1 F at 2.04 Å (of which 1 O is now 3.04 Å away), and lies 0.5 Å off the site, and one O atom has moved 1.9 Å off its site. At a charge of +1, with two unpaired electrons and 78% of the atoms' spin on one Ni and one O, it has 4 O at 1.72 to 1.99 Å and 1 F at 1.86 Å, where V had 4 O at 1.62 to 1.96 Å and 1 F at 2.04 Å (of which 1 O is now 3.04 Å away), and lies 0.5 Å off the site, and one O atom has moved 1.9 Å off its site.", "At a charge of +1 the defect can capture an electron from the conduction-band bottom, which frees 2.79 eV. The atoms then move, by 3.2 amu^½ Å in mass-weighted distance, and give 1.03 eV to phonons, so the emission peaks at 1.76 eV. Of that relaxation, 0.30 eV is the correction for the cell's size, mostly for the ions' polarisation beyond it. The motion and its forces are only those within the cell. By the forces that set off that motion, the phonons' mean energy is 55 meV, and so the Huang–Rhys factor is 19. That makes the band 0.56 eV wide at half its height in the cold, and 0.63 eV at 300 K. The two states' parabolas cross 0.76 eV up, which is the classical barrier to capture without light. Any error in HSE06's gap passes into these energies. Stiff modes rule the phonons' mean energy, so the Huang–Rhys factor is a lower bound. This isn't the light of a transition within Ni's own d or f shells, which wasn't calculated. The electron is taken from its band's edge, though by this method it first traps itself in this crystal, by 0.97 eV, which would lower the zero-phonon line by as much. In our tests in GaN, this method's emission peaks were 0.15 to 0.9 eV too low.", "Where Ni has a partly filled d or f shell, its levels are less sure, since r²SCAN misplaces such a shell. The spin isn't settled, since with three unpaired electrons the charge of 0 lies only about 0.05 eV higher than with one; and with one unpaired electron the charge of −2 lies only about 0.06 eV higher than with three.", "The level (+3/+1) lies inside r²SCAN's own valence band, and would leave the gap if it moved with that edge to HSE06's. The level (−2/−3) lies inside r²SCAN's own conduction band, and would leave the gap if it moved with that edge to HSE06's. By this method, the last hole at a charge of +3 is bound hardly more deeply, if at all, than one that traps itself in the perfect crystal, which gains 0.69 eV with its self-interaction avoided. So it may belong or pass to the host, and that charge may not be stable. By this method, the last electron at a charge of −3 is bound hardly more deeply, if at all, than one that traps itself in the perfect crystal, which gains 0.97 eV with its self-interaction avoided. So it may belong or pass to the host, and that charge may not be stable. Its structure at a charge of +3 isn't described here, and may differ by bonds that are broken or made. Only the nearest neighbours are listed, so longer bonds may be left out. In such a compound of V, HSE06's gap may be too wide as well as too narrow, and the levels' depths err with it. The edges' error also passes into the formation energies of charged states, and of those with a shallow or localised carrier."]}, "run_times": {"this_property": ["Our DFT code, r²SCAN single point (72 atoms, 12 k-points): 19 s on 16 vCPUs (AMD EPYC).", "Our DFT code, HSE06 single point with band energies (72 atoms, 4 k-points, bands at 1 k-point): 4.0 min on 32 vCPUs (AMD EPYC).", "Our DFT code, r²SCAN single point with band energies (72 atoms, 24 k-points, bands at 4 k-points): 27 s on 16 vCPUs (AMD EPYC).", "Our DFT code, r²SCAN DFPT Γ-point phonons, permittivity and Born charges with their ground state (72 atoms, 12 k-points, further k-points of its own for the field's response): 7.2 min on 16 vCPUs (AMD EPYC).", "pydefect, finite-size charge corrections, 46 runs: 2 to 5 s each on 4 vCPUs, summing to 2.3 min.", "Our DFT code, r²SCAN single point, 8 runs (144 atoms, 1 k-point): from 95 s to 7.8 min (spin-polarised, charged cell) on 4 vCPUs (Intel Xeon), summing to 29 min.", "Its runs, timed or not, include those on the perfect crystal, and any on an element, but not those behind its hull of competing phases."]}}